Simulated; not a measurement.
{"formula": "Mg2ZnMoO6", "space_group": "R3", "property": "Seebeck coefficient against doping and temperature", "of": {"carriers": "holes"}, "method": {"name": "Boltzmann equation at a constant relaxation time, on HSE06's bands with spin–orbit coupling, as our own script fitted them to its levels and r²SCAN's", "program": "The DFT code and BoltzTraP2 26.3.1", "known_error": "In our only tests with gaps over 1 eV in r²SCAN, on three oxides and TiCoSb, whose gaps reach 2.2 eV, it fell short of all 14 measured coefficients, typically by a third."}, "notes": ["BoltzTraP2 interpolated the bands from 180 k-points that symmetry leaves distinct, and misses further points near the edges by about 1 meV.", "Each mass is that of one parabolic band with as many holes and the same conductivity or Seebeck coefficient.", "While one sign of carrier conducts, the coefficient depends on how the relaxation time changes with energy, and not on its length. The second set of values has scattering in proportion to the density of states, which in doped crystals missed measurements by more, nearly always falling short, and sometimes had the wrong sign.", "Doping only moves the Fermi level in the static crystal's bands, which is crude at 10²¹ per cm³. Phonon drag and polarons are left out, and whether the crystal can be so doped or so heated isn't calculated.", "The remaining notes are on the crystal's structure and ground state.", "The gap in r²SCAN is typically 20 to 30% too narrow, by our tests."], "caution": "Some of these results are doubtful; see the notes after them.", "structure": {"cell": {"a": 5.165, "c": 14.15}, "sites": [["Mg", "3a", 0, 0, 0], ["Mg", "3a", 0, 0, 0.4951], ["Zn", "3a", 0, 0, 0.7503], ["Mo", "3a", 0, 0, 0.2918], ["O", "9b", 0.021, 0.3426, 0.9049], ["O", "9b", 0.0477, 0.6746, 0.0602]], "relaxed_in": "r²SCAN", "starting_structure": "a calculated one from the Alexandria database"}, "values": {"net_doping_per_cm3": [1e+18, 1e+19, 1e+20, 1e+21], "seebeck_coefficient_microvolt_per_K": {"300 K": [673, 475, 284, 119], "600 K": [763, 565, 367, 176], "900 K": [800, 602, 404, 207]}, "seebeck_coefficient_with_scattering_by_density_of_states_microvolt_per_K": {"300 K": [582, 385, 206, 96], "600 K": [712, 514, 320, 148], "900 K": [766, 567, 370, 181]}, "seebeck_coefficient_by_axis_microvolt_per_K": {"a": {"300 K": [675, 478, 287, 120], "600 K": [764, 566, 368, 176], "900 K": [801, 603, 404, 207]}, "c": {"300 K": [585, 387, 192, 26], "600 K": [672, 474, 278, 106], "900 K": [747, 550, 354, 181]}}, "conductivity_over_relaxation_time_1e18_per_ohm_m_s": {"300 K": [0.015, 0.15, 1.5, 14], "600 K": [0.014, 0.14, 1.4, 14], "900 K": [0.013, 0.13, 1.3, 12]}, "conductivity_over_relaxation_time_by_axis_1e18_per_ohm_m_s": {"a": {"300 K": [0.022, 0.22, 2.2, 21], "600 K": [0.021, 0.21, 2.1, 20], "900 K": [0.019, 0.19, 1.9, 18]}, "c": {"300 K": [0.0013, 0.013, 0.11, 0.41], "600 K": [0.00058, 0.0057, 0.054, 0.33], "900 K": [0.00037, 0.0037, 0.036, 0.28]}}, "fermi_level_below_the_valence_band_top_eV": {"300 K": [-0.13, -0.07, -0.01, 0.09], "600 K": [-0.32, -0.2, -0.08, 0.06], "900 K": [-0.54, -0.36, -0.18, 0.02]}, "conductivity_mass_in_electron_masses": {"300 K": [1.9, 1.9, 1.9, 2.0], "600 K": [2.0, 2.0, 2.0, 2.1], "900 K": [2.2, 2.2, 2.2, 2.3]}, "seebeck_mass_in_electron_masses": {"300 K": [4.0, 4.0, 4.2, 4.5], "600 K": [4.0, 4.0, 4.0, 3.9], "900 K": [3.6, 3.6, 3.6, 3.4]}, "highest_power_factor_over_relaxation_time_1e10_W_per_m_K2_s": {"300 K": 21, "600 K": 42, "900 K": 53}, "doping_at_that_power_factor_per_cm3": {"300 K": 8e+20, "600 K": 1e+21, "900 K": 1e+21}, "seebeck_coefficient_at_that_power_factor_microvolt_per_K": {"300 K": 135, "600 K": 176, "900 K": 207}, "gap_of_these_bands_eV": 3.73}, "ground_state": {"method": "r²SCAN", "program": "dft", "energy_above_hull_meV_per_atom": 47, "magnetic_order": "none"}, "notes_on_the_results": {"notes": ["The bands are r²SCAN's, corrected by a fit to HSE06's own levels at 46 k-points. Near the edges the fit misses a point that is left out of it by about 2 meV, on average.", "The bands have a gap of 3.73 eV, against a gap of 2.61 eV in r²SCAN with spin–orbit coupling.", "Within 0.3 eV of their top, the valence bands have maxima at a point near k = (0, 0, 0.64) (2 valleys), at Γ (one valley, in one spin–orbit branch, 0.05 eV lower) and at the zone-boundary point k = (0, 0, 1.5) (one valley, 0.06 eV lower). Here k is in the reciprocal axes of the conventional cell. Valleys with a barrier of under 15 meV between them count as one. Where the coupling parts the spins, a valley that is named for a point may lie beside it.", "The values without an axis are for grains of all orientations side by side. It can conduct under 5% as well along c as it does at best, so the coefficient there is of little use.", "The highest power factor is sought among the dopings of 10¹⁷ to 10²¹ per cm³ that give the coefficient the carriers' own sign, and leave the Fermi level within 0.5 eV of the gap. At 600 and 900 K it is still rising at one of those limits."]}, "run_times": {"this_property": ["r²SCAN+SOC single point with band energies, 3 runs (10 atoms, 98 k-points): from 11 s (bands at 10 k-points) to 13 s (bands at 158 k-points) on 16 vCPUs, summing to 37 s.", "r²SCAN+SOC single point with band energies (10 atoms, 98 k-points, bands at 3 k-points): 20 s on 4 vCPUs (Intel Xeon).", "Gaussian-process model of a hybrid's correction to the bands, 3 runs: 1 to 2 s each on 4 vCPUs (Intel Xeon), summing to 5 s.", "HSE06+SOC single point with band energies, 2 runs (10 atoms, 50 k-points, light settings): 52 s (bands at 16 k-points) and 2.3 min (bands at 20 k-points) on 16 vCPUs.", "BoltzTraP2, band interpolation and Boltzmann transport (10 atoms, 14 bands, 180 irreducible k-points): 10 s on 4 vCPUs (Intel Xeon).", "BoltzTraP2, band interpolation and search for valleys (10 atoms, 14 bands, 180 irreducible k-points): 4 s on 4 vCPUs (Intel Xeon).", "Together these used 64 vCPU-minutes."]}}